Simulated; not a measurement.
{"property": "binding energies and charge levels of a defect pair", "host": "wurtzite GaN", "formula": "GaN", "space_group": "P6_3mc", "defect": "Ge on a site of Ga next to Sn on a site of Ga", "symbol": "Ge_Ga–Sn_Ga", "method": "The defects' values and the gaps are calculated by DFT, and not measured. The main ones are the hybrid HSE06's, with r²SCAN's beside them where those were obtained. The program is the DFT code, a plane-wave PAW code, at 420 eV, with one mean-value k-point in each supercell. In every functional the cell is held at r²SCAN's lattice, and the host's sites and the distances between them are r²SCAN's. At each charge r²SCAN relaxed many starts in the small cell (sites, bonds made or broken, spins and random moves), and the best of those in the main cell. HSE06 then relaxed the best few at the charges that might be stable, with further starts where a carrier might settle on one atom. Charged cells have Kumagai and Oba's correction (Phys. Rev. B 89, 195205), by our own code, with the static permittivity. Band edges are the perfect crystal's in the same functional, a hybrid's from a coarse mesh plus r²SCAN's change to a fine one, and they aren't shifted to the measured gap. As a check of the size, r²SCAN's lowest structures were relaxed again in the large cell. There is no spin–orbit coupling, dispersion term or vibrational energy. Each run's spin is collinear and fixed. Open shells with no net spin were tried only on dangling bonds in a covalent crystal, or where some moments had turned over by themselves. Holes on separate anions were mostly tried only with parallel spins, so their net spin is undecided.", "known_error": "Against 60 measured levels of pairs, most of them in Si and none a deep one in an oxide, this method's HSE06 missed by 0.09 eV on average and by at most 0.42, so close levels or spins may be in the wrong order, and 14 of the 60 came out metastable or at or beyond a band's edge. Against 18 measured binding energies HSE06 missed by 0.21 eV on average and by at most 0.74, nearly always binding too strongly. Other functionals' values weren't checked against measurements. Levels in wide-gap oxides and nitrides are probably less sure, since they move with the share of exact exchange. The large cell moved about 95% of r²SCAN's levels and bindings by 0.09 eV or less, though it tends to move a layered host's further. Searching 61 defects again, with three times the random moves, found a lower state in HSE06 for 5 of them, by 0.2 to 0.5 eV, and at 7 of 183 stable charges.", "definitions": "The two parts are nearest neighbours of their kinds of site, and an interstitial lies beside its partner or on an atom beside it. A binding energy is the separate parts' energy less the pair's, so it's positive where they attract. At a fixed charge the parts share it in the cheapest way that their counted states allow, which may leave a hole (h⁺) or an electron (e⁻) to the crystal. At a given Fermi level each has its own stable charge, and electrons come and go at that level. A neutral defect is the lowest of its neutral state and its charged ones with their carriers given to the crystal, at the band's edge or self-trapped. Each charge has the lowest sites, shape and spin that were found for it, so a level may join states on unlike sites. Levels are thermodynamic. Stable charges, structures and unlabelled values are HSE06's. A level at or just beyond an edge is of a localised state, and may lie inside the real gap, above all where HSE06's is too narrow. Another functional's values are for the same charges, from its own valence band, and may lie outside its own gap. They're left out where no such state was obtained in it, or its lowest isn't counted. A state isn't counted if a carrier has over 30% of its weight spread on the far half of the atoms, so shallow, hydrogen-like levels are missing, and such a donor or acceptor shows as charged across the gap. Nor is one in which the host breaks down at an extreme charge, by joining its anions with more holes than the parts bring or by further atoms leaving their sites, though most that have a milder charge's shape do count, as do most pairs with v_O at +2. Such states weren't searched in full. A state's energy is its cell's less the perfect cell's, with its electrons exchanged at the valence band's top and no reservoir for its atoms. Its nearest atoms are in Å from its middle. An atom's moment is the spin in its share of the cell, which can be a neighbour's dangling bond's. A small v is a vacancy.", "notes_with_values_in_HSE06_unless_they_name_another_method": [], "band_gap_eV": {"HSE06": 3.2, "r2SCAN": 2.35}, "binding_energies": {"at_fixed_charge": [{"reaction": "Ge_Ga(+1) + Sn_Ga(+1) → Ge_Ga–Sn_Ga(+2)", "binding_eV": {"HSE06": -0.46, "r2SCAN": -0.45, "r2SCAN_in_the_large_cell": -0.45}}], "by_fermi_level_in_HSE06": [{"fermi_level": "the valence band's top", "reaction": "Ge_Ga(+1) + Sn_Ga(+1) → Ge_Ga–Sn_Ga(+2)", "binding_eV": {"HSE06": -0.46}}, {"fermi_level": "mid-gap", "reaction": "Ge_Ga(+1) + Sn_Ga(+1) → Ge_Ga–Sn_Ga(+2)", "binding_eV": {"HSE06": -0.46}}, {"fermi_level": "the conduction band's bottom", "reaction": "Ge_Ga(+1) + Sn_Ga(+1) → Ge_Ga–Sn_Ga(+2)", "binding_eV": {"HSE06": -0.46}}], "between_neutral_defects_in_HSE06": {"binding_eV": {"HSE06": -0.46}, "with_their_carriers_in_the_crystal": ["Ge_Ga–Sn_Ga(+2)", "Ge_Ga(+1)", "Sn_Ga(+1)"]}, "further_apart_in_r2SCAN": {"charge": 2, "about": "Some pairings beyond nearest neighbours, on the nearest pair's kinds of site, each relaxed once at its spin, with no search. A negative energy means that it's bound more strongly.", "pairings": [{"sites_apart_Å": 4.5, "energy_above_the_nearest_pair_eV": {"r2SCAN": -0.15}}, {"sites_apart_Å": 4.5, "energy_above_the_nearest_pair_eV": {"r2SCAN": -0.14}}]}}, "stable_charges_in_HSE06": [2], "charge_transition_levels": [], "levels_at_or_just_beyond_an_edge_in_HSE06": [{"transition": "(+2/0)", "above_valence_band_eV": {"HSE06": 3.3}, "below_conduction_band_in_HSE06_eV": -0.1}], "parts_alone": {"Ge_Ga": {"stable_charges_in_HSE06": [1], "charge_transition_levels": []}, "Sn_Ga": {"stable_charges_in_HSE06": [1], "charge_transition_levels": []}}, "states": [{"method": "HSE06", "charge": 2, "stable_for_fermi_levels_eV": [0.0, 3.2], "net_spin_μB": 0, "structure": "One Ge lies on a 4-fold site of Ga, with 4 N at 1.86 to 1.89 Å. One Sn lies on a 4-fold site of Ga, with 4 N at 2.02 to 2.07 Å. Those two atoms are 3.25 Å apart.", "energy_eV": {"HSE06": -2758.124}, "of_which_Kumagai_Oba_correction_eV": 0.846, "nearest_atoms": ["Ge 0.81 1.41 0.01", "Sn -0.81 -1.41 -0.01", "N 0.79 3.16 -0.62", "N 2.31 0.48 -0.62", "N 0.78 1.37 1.89", "N -0.75 0.56 -0.64", "N -2.48 -2.34 -0.67", "N 0.86 -2.35 -0.67", "N -0.81 -1.39 2.03"]}, {"method": "HSE06", "charge": 0, "stable_for_fermi_levels_eV": null, "net_spin_μB": 0, "structure": "One Sn lies on a 4-fold site of Ga, with 4 N at 2.14 to 2.77 Å. One Ge lies on a 4-fold site of Ga, with 4 N at 1.82 to 1.89 Å. Those two atoms are 3.24 Å apart. Of the host's other atoms, these have drawn together: N–Ga from 3.23 to 2.14 Å.", "energy_eV": {"HSE06": -2751.53}, "of_which_Kumagai_Oba_correction_eV": 0}], "search": {"charges_tried": [-2, -1, 0, 1, 2, 3, 4], "r2SCAN_relaxations_in_the_small_cell": 309, "r2SCAN_relaxations_in_the_main_cell": 24, "HSE06_relaxations": 6}, "host_crystal": {"lattice": "relaxed in r²SCAN", "primitive_cell_Å": ["3.1830 0.0000 0.0000", "-1.5915 2.7566 0.0000", "0.0000 0.0000 5.1833"], "atoms_Å": ["Ga 0.0000 1.8377 0.0001", "Ga 1.5915 0.9189 2.5917", "N 0.0000 1.8377 1.9530", "N 1.5915 0.9189 4.5447"], "static_permittivity_in_r2SCAN_xx_yy_zz": [9.6, 9.6, 10.6], "supercells": {"small": {"atoms": 72, "nearest_image_Å": 9.9}, "main": {"atoms": 156, "nearest_image_Å": 12.6, "matrix": [[3, -1, 1], [-2, -3, 2], [1, -2, -2]], "k_point": [0.23, 0.27, 0.25]}, "large": {"atoms": 312, "nearest_image_Å": 16.4}}}, "run_times": ["search of many r²SCAN relaxations, four at a time, in the small cell, 11 runs (72 atoms): 475 to 1,630 s each on 16 vCPUs (AMD EPYC).", "r²SCAN relaxation, in the main cell, 29 runs: 49 to 335 s each on 8 vCPUs (AMD EPYC, Intel Xeon).", "HSE06 band edges, in the primitive cell (4 atoms): 11 s on 32 vCPUs (AMD EPYC).", "r²SCAN band edges, in the primitive cell, 2 runs (4 atoms): 6 to 9 s each on 32 vCPUs (AMD EPYC).", "HSE06 relaxation, in the main cell, 7 runs: 6 to 18 s each on one H100.", "r²SCAN relaxation, in the large cell: 58 s on 32 vCPUs (AMD EPYC).", "r²SCAN relaxation, in the large cell, 3 runs: 6 to 9 s each on one H100."]}